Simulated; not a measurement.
{"formula": "SrRhGa4Ge2", "space_group": "P4/mmm", "property": "plasma frequency and Fermi velocity", "method": {"name": "r²SCAN", "program": "The DFT code and BoltzTraP2 26.3.1", "known_error": "In our tests on 28 metals, its plasma frequencies missed the measured ones by 13% in the median and were mostly too high, most of all in the magnets Fe and FeSn, at 1.7 and 2.6 times the measured."}, "notes": ["BoltzTraP2 interpolated the bands from 324 irreducible k-points. The sums over the Fermi surface are at 300 K, without spin–orbit coupling. The plasma frequency is Drude's, unscreened. All electrons are taken to have one mean free path λ, which isn't calculated. Correlations that make electrons heavier are left out."], "values": {"plasma_frequency_eV": 4.28, "rms_fermi_velocity_1e5_m_per_s": 7.67, "resistivity_times_mean_free_path_1e-16_ohm_m2": 21.5, "lowest_plasma_frequency_eV": 3.62, "highest_plasma_frequency_eV": 4.57, "resistivity_times_mean_free_path_along_best_axis_1e-16_ohm_m2": 18.8, "resistivity_times_mean_free_path_along_worst_axis_1e-16_ohm_m2": 30.3}, "structure": {"cell": {"a": 4.308, "c": 8.326}, "sites": [["Sr", "1a", 0, 0, 0], ["Rh", "1b", 0, 0, 0.5], ["Ga", "4i", 0, 0.5, 0.3365], ["Ge", "2h", 0.5, 0.5, 0.1495]], "relaxed_in": "r²SCAN", "starting_structure": "a calculated one, made by putting other elements into a structure from the Materials Project or the Crystallography Open Database and relaxing it with the learned potential PET-OMat"}, "ground_state": {"method": "r²SCAN", "program": "dft", "energy_above_hull_meV_per_atom": 27, "magnetic_order": "none"}, "notes_on_the_results": {"notes": ["The plasma frequency is 4.57 eV in the ab plane and 3.62 along c, with a root mean square of 4.28. On their own k-mesh, these sums have 0.23 states per eV and atom at the Fermi level.", "The resistivity times λ is 18.8 × 10⁻¹⁶ Ω m² in the ab plane and 30.3 along c, with a harmonic mean of 21.5."]}, "run_times": {"this_property": ["r²SCAN single point with band energies, 2 runs (8 atoms, 294 k-points): 10 s (bands at 60 k-points) and 20 s (bands at 135 k-points) on 4 vCPUs (AMD EPYC).", "r²SCAN single point with band energies, 3 runs (8 atoms, 294 k-points): from 10 s (bands at 324 k-points) to 12 s (bands at 320 k-points) on 16 vCPUs (AMD EPYC), summing to 33 s.", "BoltzTraP2, band interpolation and Boltzmann transport, 3 runs (8 atoms, 4 bands): from 7 s (135 irreducible k-points) to 9 s (324 irreducible k-points) on 4 vCPUs (AMD EPYC), summing to 24 s.", "Together these used 12 vCPU-minutes."]}}